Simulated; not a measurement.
{"formula": "PbC12N4H10Br2", "space_group": "P-1", "property": "point defect", "of": {"defect": "C vacancy", "site": ["C", "2i", 0.0929, 0.3061, 0.876]}, "method": {"name": "DD-RSH-CAM supercell at one k-point, with the atoms held where r²SCAN+rVV10 left them after a search in PBEsol, and corrected for its size", "program": "VASP 6.6.1, with our DFT code for the band gap and the permittivities, and pydefect 0.10.1 for the correction"}, "notes": ["Only the nearest neighbours are listed, so longer bonds may be left out."], "caution": "Some of these results are doubtful; see the notes after them.", "structure": {"cell": {"a": 4.106, "b": 9.303, "c": 10.614, "alpha": 108.6, "beta": 94.8, "gamma": 91.84}, "sites": [["Pb", "1a", 0, 0, 0], ["C", "2i", 0.0389, 0.4074, 0.8062], ["C", "2i", 0.0929, 0.3061, 0.876], ["C", "2i", 0.1729, 0.6383, 0.3114], ["C", "2i", 0.2418, 0.5304, 0.3823], ["C", "2i", 0.2452, 0.8805, 0.2795], ["C", "2i", 0.3155, 0.7867, 0.3551], ["N", "2i", 0.0463, 0.8351, 0.1653], ["N", "2i", 0.4851, 0.5581, 0.4728], ["H", "2i", 0.088, 0.425, 0.3542], ["H", "2i", 0.1579, 0.5209, 0.8421], ["H", "2i", 0.2541, 0.3376, 0.9684], ["H", "2i", 0.3534, 0.9959, 0.3086], ["H", "2i", 0.4804, 0.8258, 0.446], ["Br", "2i", 0.4489, 0.7902, 0.8299]], "relaxed_in": "r²SCAN+rVV10", "starting_structure": "a measured one from the Crystallography Open Database"}, "values": {"host_band_gap_eV": 3.88, "stable_charges": [0], "transition_levels": []}, "ground_state": {"method": "r²SCAN+rVV10", "program": "our DFT code", "energy_above_hull_meV_per_atom": 253, "magnetic_order": "none"}, "notes_on_the_results": {"notes": ["From another starting structure this defect rearranged the whole cell, so a lower form exists, its energies are upper limits, and its levels may be wrong.", "Charges from +2 to −2 were calculated, in a supercell of 87 atoms whose images lie 10.3 Å apart. There, at one mean-value k-point, away from Γ, VASP relaxed 17 defect structures with PBEsol, and then, with r²SCAN+rVV10, the best at each charge that the defect held. A relaxation stops, often at its first step in the second functional, once it is predicted to gain under 4 meV more in the first or 8 meV in the second, and that gain is counted. One that runs out of steps may have up to 50 meV left. The size correction (after Kumagai and Oba) uses a static permittivity of 4.2 to 9.0 by axis. Of three sites it is on the one that is lowest at a charge of 0, by 0.03 and 2.08 eV in PBEsol. Its other charges were started only there, and on another site its levels may differ. Of the six sites that C has, only three were calculated.", "VASP then ran DD-RSH-CAM on three of the defect's structures and on the perfect cell, with the atoms held. Those are the states that were stable in r²SCAN or might become so, and the hybrid hasn't tested any other charge. The valence-band top is the perfect cell's highest level, moved by r²SCAN's step from its k-point to the true top, and the gap of 3.9 eV is DD-RSH-CAM's by our DFT code. These values leave out spin–orbit coupling, which narrows the ground state's gap by 0.03 eV. DD-RSH-CAM's share of exact exchange falls from 100% at short range to 28% at long range, which is the inverse of the crystal's electronic permittivity, and is half way between at 0.4 Å.", "The defect is neutral at every Fermi level, with no level found in the gap. No positive state was found to be stable in the gap. No negative state was found to be stable in the gap.", "Counting from the valence-band top, the study from r²SCAN+rVV10's energies, in HSE06's gap of 2.5 eV, has no level in the gap.", "At a charge of 0, one N atom nearby moves 1.0 Å towards the site, and then has 1 H at 1.02 Å.", "The remaining notes are on the crystal's structure and ground state.", "Spin–orbit coupling narrows the gap in r²SCAN+rVV10 little, if at all. In our tests on such compounds of Pb, Bi or Po, that gap was typically 20 to 30% narrower than HSE06's, which may itself be too wide."], "on_the_method": {"known_error": "This sort of defect wasn't checked systematically, but donors' levels deeper than 0.1 eV were 0.4 eV from measured ones on average, and anion vacancies' 0.2 eV."}}, "run_times": {"this_property": ["Our DFT code, r²SCAN DFPT permittivity and Born charges with their ground state (29 atoms, 48 k-points, further k-points of its own for the field's response): 26 s on 16 vCPUs (AMD EPYC).", "Our DFT code, RPA@r²SCAN dielectric matrix at one q-point with its ground state (29 atoms, 2 k-points, 1,594 empty bands, 150 eV screening cutoff): 27 s on 16 vCPUs (AMD EPYC).", "Our DFT code, DD-RSH-CAM single point (29 atoms, 30 k-points): 3.7 min on 16 vCPUs (Intel Xeon).", "Our DFT code, DD-RSH-CAM's screened stand-in single point with band energies (29 atoms, 30 k-points, bands at 3 k-points): 3.0 min on 16 vCPUs (AMD EPYC).", "Our DFT code, r²SCAN single point, 2 runs (29 atoms): 8 s (30 k-points) and 11 s (120 k-points) on 16 vCPUs (AMD EPYC).", "Our DFT code, r²SCAN single point with band energies, 3 runs (29 atoms, 30 k-points): from 6 s (bands at 23 k-points) to 15 s (bands at 15 k-points) on 16 vCPUs, summing to 33 s.", "Our DFT code, HSE06 single point with band energies (29 atoms, 30 k-points, bands at 3 k-points): 6.4 min on 16 vCPUs (Intel Xeon).", "Our DFT code, r²SCAN single point with band energies (29 atoms, 63 k-points, bands at 4 k-points): 8 s on 16 vCPUs (AMD EPYC).", "Our DFT code, r²SCAN DFPT Γ-point phonons, permittivity and Born charges with their ground state (29 atoms, 48 k-points, further k-points of its own for the field's response): 1.9 min on 16 vCPUs (Intel Xeon).", "pydefect, finite-size charge corrections, 18 runs: 2 to 4 s each on 4 vCPUs (AMD EPYC), summing to 45 s.", "Its runs, timed or not, include those on the perfect crystal, and the semilocal search for the defect's structures."]}}